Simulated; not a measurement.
{"formula": "Y3RhPd2InSn2", "space_group": "Amm2", "property": "Bader charges", "method": {"name": "r²SCAN, with Bader's analysis of the density", "program": "our DFT code", "known_error": "In our tests on over 100 crystals, our DFT code's and VASP's mean charges of an element differed by 0.01 e in the median, and by about 0.3 e at most, in perchlorates, where our DFT code's match a calculation with all the electrons."}, "notes": ["A Bader charge is not an oxidation state: in a salt it's usually smaller, and in an alloy it also counts how the atoms share the space.", "Our own script averages the atoms' charges, and gives any maximum of the density on a bond between two like atoms of a non-metal or metalloid to those atoms.", "Electrons between the atoms, as in an electride, count as an atom's unless the density has a maximum there.", "The values leave out spin–orbit coupling."], "structure": {"cell": {"a": 3.8, "b": 13.3, "c": 7.641}, "sites": [["Y", "2a", 0, 0, 0], ["Y", "4d", 0, 0.2002, 0.3929], ["Rh", "2a", 0, 0, 0.6049], ["Pd", "4e", 0.5, 0.1675, 0.0935], ["In", "2b", 0.5, 0, 0.335], ["Sn", "4e", 0.5, 0.1299, 0.7229]], "relaxed_in": "r²SCAN", "starting_structure": "a calculated one from the Open Quantum Materials Database"}, "values": {"mean_charges_e": {"Y": 1.69, "Rh": -1.22, "Pd": -1.49, "In": -0.25, "Sn": -0.31}, "mean_basin_volumes_Å3": {"Y": 15.6, "Rh": 21.7, "Pd": 26.0, "In": 23.4, "Sn": 24.6}}, "ground_state": {"method": "r²SCAN", "program": "our DFT code", "energy_above_hull_meV_per_atom": 1, "magnetic_order": "none"}, "run_times": {"this_property": ["Our DFT code, r²SCAN single point with Bader charges (9 atoms, 480 k-points): 55 s on 4 vCPUs (AMD EPYC)."]}}